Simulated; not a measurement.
{"formula": "Ti5WMn6", "space_group": "Cmmm", "property": "magnetic moments under pressure", "method": {"name": "r²SCAN, from cells of slightly less and more volume with the shape and atoms relaxed, at 0 K", "program": "dft", "known_error": "In our tests of r²SCAN on three strongly magnetic metals, the net moment's fall with pressure was within 12% of the measured one in two of them, but three times too small in YFe₂, and in 29 crystals whose d ln m/d ln V was 1 or more, another meta-GGA found no magnetic order in half, and typically differed by a factor of two in the rest."}, "notes": ["r²SCAN can give V, Cr or Mn moments that are too large, or that the real metal lacks, and may then make it far too soft. In one test, on ten metals in which a third or more of the atoms were of those elements and had at least 1 μB, three bulk moduli were 24 to 43% below the measured ones, and the rest within 18%.", "The values leave out spin–orbit coupling.", "The remaining notes are on the crystal's structure and ground state.", "r²SCAN can give a metal moments that are too large, or that the real one lacks, and can choose the wrong order."], "structure": {"cell": {"a": 4.226, "b": 12.652, "c": 5.963}, "sites": [["Ti", "2a", 0, 0, 0], ["Ti", "4i", 0, 0.3332, 0], ["Ti", "4j", 0, 0.3321, 0.5], ["W", "2d", 0, 0, 0.5], ["Mn", "4l", 0, 0.5, 0.2547], ["Mn", "8n", 0, 0.1647, 0.252]], "relaxed_in": "r²SCAN", "starting_structure": "a guess, made by putting other elements into another crystal's structure, and relaxing or resizing it with learned potentials"}, "values": {"log_moment_slope_with_log_volume": 5.37, "hydrostatic_bulk_modulus_GPa": 158}, "ground_state": {"method": "r²SCAN", "program": "dft", "energy_above_hull_meV_per_atom": 23, "magnetic_order": "ferrimagnetic"}, "notes_on_the_results": {"notes": ["With 2% less and more volume (steps of 0.02 in ln V), and the shape and atoms relaxed, in the same magnetic order, the pressure changes by +3.41 and −2.89 GPa, which is a bulk modulus of 158 GPa. Each 1% of volume changes a by 0.32%, b by 0.32% and c by 0.36%.", "The integral of the spin density's size, which is 1.01 μB per atom, changes by −9.71% when squeezed and by +11.76% when stretched, so d ln m/d ln V is 5.37. The net moment changes by −0.127 and +0.164 μB per formula unit."]}, "run_times": {"this_property": ["r²SCAN relaxation in a fixed cell, 6 runs (12 atoms, 540 k-points, spin-polarised): from 26 s (1 step) to 93 s (3 steps) on 16 vCPUs (Intel Xeon), summing to 7.3 min."]}}